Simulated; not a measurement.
{"formula": "Y5Pd2Ga", "space_group": "I4/mcm", "property": "a calculation that gave no result", "of": {"calculation": "the spins' linear response", "settings": {"transition": "Curie", "functional": "r2SCAN"}}, "method": {"name": "the spins' linear response, for the crystal as relaxed in r²SCAN", "program": "dft"}, "caution": "The crystal's structure or ground state is in some doubt; see the notes after the results.", "structure": {"cell": {"a": 7.719, "c": 13.456}, "sites": [["Y", "4c", 0, 0, 0], ["Y", "16l", 0.1615, 0.6615, 0.1441], ["Pd", "8h", 0.3674, 0.8674, 0], ["Ga", "4a", 0, 0, 0.25]], "relaxed_in": "r²SCAN", "starting_structure": "a calculated one from the Alexandria database"}, "ground_state": {"method": "r²SCAN", "program": "dft", "energy_above_hull_meV_per_atom": 29, "magnetic_order": "ferromagnetic", "kind_of_order_is_decided_in_this_method": false}, "notes_on_the_results": {"notes": ["The calculation in r²SCAN gave no ordering temperature. The response couldn't be completed, as happens where a moment dies on the finer mesh or the state is unstable, so there are no values.", "The remaining notes are on the crystal's structure and ground state.", "The magnetic order is undecided, since a rougher run with opposed spins, which are slight within the atomic spheres, ended near or below parallel spins and wasn't followed up. DFT often gives a metal weak moments that the real one lacks, so this one's may not be real."]}, "run_times": {"this_calculation": ["r²SCAN single point (16 atoms, 36 k-points, spin-polarised, light settings): 27 s on 4 vCPUs (Intel Xeon).", "r²SCAN single point with exchange couplings, stopped by an error (16 atoms, 245 k-points, spin-polarised): 1.7 min on 16 vCPUs (AMD EPYC).", "Together these used 29 vCPU-minutes."]}}